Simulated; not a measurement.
{"case": "Sb in place of Si at the interface of Ti₅Si₃(10-11) on Si(001)", "method": "The results below are calculated by density functional theory, and not measured. Each follows the name of its functional. The learned potential PET-MAD relaxed 273 starting structures. From its lowest and displacements of the best, r²SCAN in our DFT code (PAW, 500 eV, Gaussian smearing of 0.1 eV) relaxed 34 to 0.02 eV/Å on a shifted 3×3 k-mesh, and gave the listed sites' values on 6×6. The slab has a dipole correction. Its two ends are held, at the distance that PET-MAD's relaxation or else the clean cell gave, unless r²SCAN's stress across it was over 0.3 GPa and so reset that. HSE06, also in our DFT code, ran on the whole cell at r²SCAN's structures. Its value is its difference from r²SCAN on 4×4, added to r²SCAN's. Taking that on 3×3 instead moves the energies and shifts that are given by up to 0.01 eV. For 4 of HSE06's sites our DFT code warned that a state with a gap or unpaired electrons might lie lower, which wasn't pursued. Band edges are the bulk crystal's in the same functional, placed in the cell by the potential at its atoms. For the lower density, only each region's lowest site, and any undistorted rival of a distorted one, were relaxed again by r²SCAN in a wider cell, with spin where they had it and values on 3×3. The meshes leave a change of under about 0.03 eV between the densities unresolved. A site has spin only where a moment is given. Nothing has spin–orbit coupling.", "check_against_measurements": "This method failed its check against measurements: r²SCAN missed 14 segregation and partition energies at silicides and germanides by 0.46 eV (root mean square), against 0.28 eV for guessing zero, though nearly all of those rest on one study each and about half weren't at equilibrium. Its shifts at the lowest site missed 22 measured changes in the effective barrier, mostly at unknown densities of dopant, by 0.26 eV, against 0.29 eV for guessing no change, and had the right sign for only 11 of the 15 that were 0.1 eV or more. No measurement tested the segregation energy from the semiconductor's interior, which site is lowest, the barriers themselves, or any value in HSE06 or at the lower density.", "numerical_checks": "In 24 cases at contacts, r²SCAN single points in VASP came within 0.08 eV of our DFT code's for one segregation energy each and any shift, and a finer k-mesh moved those by up to 0.04 eV. A longer search found no lower site for that energy but for a form of Se in Si that only a dense sheet can take. A slab thinner by a fifth moved four dopants' energies at one contact by up to 0.07 eV from the semiconductor's interior and 0.13 eV from the metal's.", "limits": "This is one ordered interface at 0 K, with one dopant atom in each cell. It has no steps, dislocations, vacancies, clusters or second phases, which can dominate a real sample, and nothing tests whether so much of the dopant would dissolve.", "interface": "Calculated figures here are r²SCAN's, unless another method is named. Ti₅Si₃ (Mn₅Si₃ type, space group P6_3/mcm, with a = 7.45 and c = 5.11 Å before straining) is laid with its (10-11) face on Si(001), and its [1 0 −1 −2] direction along the semiconductor's [1 1 0]. The semiconductor has r²SCAN's own lattice, and the contact is strained to fit it, by −6.4% along that direction and +3.4% across it. That leaves it under a mean compression of 4.1 GPa, which a relaxed film lacks. That stress raises a dopant's energy inside the contact by about 0.13 eV for each 5 Å³ that it adds, and does the opposite for one that shrinks the crystal. This orientation was picked because it fits a small cell, and needn't be the one in which a real film grows. The Si ends in a plane of 4 Si. The next plane has 2 Si and 2 Ti, and the one over it 1 Si. At the interface, 3 Si and 1 Ti lie off the contact's own sites, and are counted with it. The bonds from the semiconductor to the contact, up to 1.2 times the sum of the covalent radii, are 17 Si–Ti of 2.58 to 3.21 Å and 6 Si–Si of 2.39 to 2.49 Å. The slab has 29 Å of the semiconductor under 17 Å of the contact. The contact's far face is held on the strained crystal's sites, and is bare. The clean slab is calculated without spin, though r²SCAN would give the contact moments of up to 0.5 μB an atom. Hydrogen closes every bond of the semiconductor's far face. The learned potential PET-MAD searched over where each crystal ends and how the two lie, with single atoms of Ti and Si added or removed, and r²SCAN relaxed 10 of its lowest structures. The lowest of those was taken. Short anneals with that potential then found no lower arrangement of the same atoms. The search may have missed a lower structure, and kept only abrupt ones, so any mixing or further reaction of the two crystals is left out. The structure wasn't compared with a measured one.", "definitions": "The segregation energy is that of the cell with Sb on the lowest site found at the interface, less that with it on the lowest found in one side's interior, both in place of Si. It is negative where the dopant prefers the interface, which reaches from about 3.8 Å under the boundary to 3.6 Å over it. The boundary is the height at which Si, below, meets Ti₅Si₃. The energies in sites count from that lowest site at the interface. Every cell is neutral and has one dopant, so in an interior too the dopants form a sheet. Its carriers can pass to the other side, 1 to 2 nm away, so that reference isn't a bulk crystal's at a set Fermi level. The shift is the doped cell's barrier for electrons less the clean cell's, from the electrostatic potential at the deep atoms of each side, so that it includes any band bending in the first 1 to 2 nm. The barrier for holes changes by as much the other way. A barrier lies between the Fermi level and a band edge of bulk Si, and is negative where the Fermi level is in that band. Sb was also tried in place of Ti or as an interstitial, with DFT only where the potential put that near the lowest. Sites that replace different atoms are compared at the chemical potentials that the crystals Si and Ti₅Si₃ set.", "warnings": ["Some of these results are doubtful; see the notes after them."], "dopant_density_in_1e14_per_cm2": 1.69, "segregation_energy_eV": {"from the interior of Si": {"r2SCAN": -0.64, "HSE06": -0.71}, "from the interior of Ti₅Si₃": {"r2SCAN": -0.47, "HSE06": -0.48}}, "electron_barrier_shift_eV": {"r2SCAN": -0.02, "HSE06": -0.04}, "lowest_site_at_the_interface": {"relaxed_in": "r2SCAN", "place": "the first atomic layer of Si", "sort": "in place of Si", "height_over_the_boundary_A": -0.3, "neighbours": "3 Si at 2.63 to 2.66 Å and 4 Ti at 2.93 to 3.19 Å", "replaces_atom": 91}, "partition_energy_eV": {"inside Ti₅Si₃ less inside Si": {"r2SCAN": -0.17, "HSE06": -0.23}}, "barriers_eV": {"r2SCAN": {"clean": {"for electrons": 0.11, "for holes": 0.67}, "doped": {"for electrons": 0.09, "for holes": 0.69}}, "HSE06": {"clean": {"for electrons": 0.19, "for holes": 0.96}, "doped": {"for electrons": 0.15, "for holes": 1.0}}}, "at_a_lower_density_in_r2SCAN": {"dopant_density_in_1e14_per_cm2": 0.56, "segregation_energy_eV": {"from the interior of Si": -0.6, "from the interior of Ti₅Si₃": -0.48}, "electron_barrier_shift_eV": 0.0, "neighbours_at_the_interface": "3 Si at 2.64 to 2.69 Å and 4 Ti at 2.89 to 3.19 Å"}, "sites": [{"relaxed_in": "r2SCAN", "place": "the interior of Si", "sort": "in place of Si", "height_over_the_boundary_A": -15.4, "neighbours": "4 Si at 2.57 Å", "replaces_atom": 43, "counts_as_the_interface": false, "energy_eV": {"r2SCAN": 0.64, "HSE06": 0.71}, "raises_the_upper_ends_levels_against_the_lowers_by_eV": {"r2SCAN": 0.18}}, {"relaxed_in": "r2SCAN", "place": "the seventh atomic layer of Si", "sort": "in place of Si", "height_over_the_boundary_A": -8.6, "neighbours": "4 Si at 2.57 Å", "replaces_atom": 48, "counts_as_the_interface": false, "energy_eV": {"r2SCAN": 0.58}, "raises_the_upper_ends_levels_against_the_lowers_by_eV": {"r2SCAN": 0.11}}, {"relaxed_in": "r2SCAN", "place": "the third atomic layer of Si", "sort": "in place of Si", "height_over_the_boundary_A": -3.0, "neighbours": "4 Si at 2.58 to 2.95 Å and 1 Ti at 3.04 Å", "replaces_atom": 79, "counts_as_the_interface": true, "energy_eV": {"r2SCAN": 0.05, "HSE06": 0.02}, "electron_barrier_shift_eV": {"r2SCAN": 0.0, "HSE06": 0.02}}, {"relaxed_in": "r2SCAN", "place": "the second atomic layer of Si", "sort": "in place of Si", "height_over_the_boundary_A": -1.8, "neighbours": "4 Si at 2.55 to 2.68 Å", "replaces_atom": 80, "counts_as_the_interface": true, "energy_eV": {"r2SCAN": 0.17}, "electron_barrier_shift_eV": {"r2SCAN": -0.08}}, {"relaxed_in": "r2SCAN", "place": "the first atomic layer of Si", "sort": "in place of Si", "height_over_the_boundary_A": -0.3, "neighbours": "3 Si at 2.63 to 2.66 Å and 4 Ti at 2.93 to 3.19 Å", "replaces_atom": 91, "counts_as_the_interface": true, "energy_eV": {"r2SCAN": 0.0, "HSE06": 0.0}, "electron_barrier_shift_eV": {"r2SCAN": -0.02, "HSE06": -0.04}}, {"relaxed_in": "r2SCAN", "place": "the second atomic layer of Ti₅Si₃", "sort": "in place of Si", "height_over_the_boundary_A": 1.2, "neighbours": "5 Ti at 2.65 to 3.20 Å and 4 Si at 2.67 to 3.07 Å", "replaces_atom": 92, "counts_as_the_interface": true, "energy_eV": {"r2SCAN": 0.16}, "electron_barrier_shift_eV": {"r2SCAN": 0.04}}, {"relaxed_in": "r2SCAN", "place": "the interior of Ti₅Si₃", "sort": "in place of Si", "height_over_the_boundary_A": 8.6, "neighbours": "9 Ti at 2.61 to 2.88 Å", "replaces_atom": 132, "counts_as_the_interface": false, "energy_eV": {"r2SCAN": 0.5}}, {"relaxed_in": "r2SCAN", "place": "the interior of Ti₅Si₃", "sort": "in place of Si", "height_over_the_boundary_A": 9.3, "neighbours": "9 Ti at 2.61 to 2.89 Å", "replaces_atom": 130, "counts_as_the_interface": false, "energy_eV": {"r2SCAN": 0.47, "HSE06": 0.48}}], "change_in_an_electrons_potential_energy": {"about": "In r²SCAN, with the dopant on that lowest site: the median over the other atoms in slices of 4 Å, against the deep atoms of Si.", "height_over_the_boundary_A": [-29, -26, -22, -18, -14, -10, -6, -2, 2, 6, 10, 14, 17], "eV": [0.0, 0.0, 0.0, 0.0, 0.0, 0.0, -0.02, -0.05, 0.01, 0.01, 0.02, 0.02, 0.02]}, "structures": {"about": "Cartesian positions in Å, both relaxed in r²SCAN. The doped one has the lowest site at the interface, and began from PET-MAD's relaxed structure. Atoms count from 1.", "cell": [[-7.6993, 0.0, 0.0], [-3.8496, -7.6993, 0.0], [0.0, 0.0, 60.6858]], "boundary_z": 36.78, "held_atoms": [1, 2, 9, 10, 17, 18, 25, 26, 33, 34, 35, 36, 37, 38, 39, 40, 152, 154, 155, 156, 158, 159, 161, 163, 165, 166], "clean": ["Si -7.370 -7.690 7.873", "Si -7.718 -5.765 9.159", "Si -1.939 -1.915 10.518", "Si -5.753 -7.689 11.878", "Si -7.678 -3.839 13.238", "Si -7.681 -1.914 14.599", "Si -5.756 -5.763 15.960", "Si -5.756 -3.838 17.322", "Si -11.220 -7.690 7.873", "Si -3.869 -5.765 9.159", "Si -5.789 -1.915 10.518", "Si -9.603 -7.689 11.878", "Si -3.828 -3.839 13.238", "Si -3.831 -1.914 14.599", "Si -9.606 -5.763 15.961", "Si -9.606 -3.838 17.322", "Si -3.521 -3.840 7.874", "Si -3.868 -1.915 9.159", "Si -9.639 -5.764 10.518", "Si -9.603 -3.839 11.878", "Si -7.678 -7.688 13.239", "Si -7.681 -5.763 14.599", "Si -1.906 -1.913 15.960", "Si -5.756 -7.688 17.321", "Si -7.371 -3.841 7.873", "Si -7.718 -1.916 9.159", "Si -5.789 -5.764 10.518", "Si -5.753 -3.839 11.878", "Si -11.527 -7.688 13.239", "Si -3.831 -5.763 14.599", "Si -5.756 -1.914 15.960", "Si -9.606 -7.688 17.321", "H -5.897 -7.689 7.670", "H -7.937 -7.690 6.500", "H -9.746 -7.690 7.671", "H -4.087 -7.690 6.500", "H -4.086 -3.840 6.500", "H -2.047 -3.840 7.672", "H -7.940 -3.840 6.501", "H -5.898 -3.841 7.667", "Si -11.531 -7.687 18.682", "Si -3.832 -5.763 20.044", "Si -5.756 -1.911 21.406", "Si -9.607 -7.686 22.770", "Si -3.833 -3.837 24.127", "Si -3.832 -1.915 25.490", "Si -9.604 -5.758 26.847", "Si -9.605 -3.844 28.222", "Si -3.832 0.004 29.569", "Si -7.681 -7.687 18.682", "Si -7.682 -5.763 20.044", "Si -1.907 -1.912 21.405", "Si -5.757 -7.686 22.766", "Si -7.681 -3.836 24.124", "Si -7.684 -1.913 25.487", "Si -5.759 -5.756 26.855", "Si -5.761 -3.826 28.216", "Si -11.532 -7.679 29.554", "Si -7.681 -3.837 18.683", "Si -7.681 -1.912 20.044", "Si -5.757 -5.762 21.404", "Si -5.757 -3.837 22.764", "Si -11.534 -7.685 24.130", "Si -3.834 -5.759 25.492", "Si -5.760 -1.909 26.847", "Si -9.603 -7.681 28.204", "Si -3.837 -3.831 29.579", "Si -3.831 -3.837 18.683", "Si -3.832 -1.912 20.044", "Si -9.606 -5.763 21.406", "Si -9.607 -3.837 22.765", "Si -7.680 -7.686 24.131", "Si -7.680 -5.757 25.487", "Si -1.907 -1.920 26.852", "Si -5.761 -7.692 28.203", "Si -7.680 -3.838 29.588", "Si -7.665 -5.782 30.936", "Si -1.887 -1.881 32.311", "Si -5.769 -7.688 33.749", "Si -7.726 -3.942 35.062", "Si -5.734 -5.123 37.230", "Si -3.861 -5.765 30.925", "Si -5.767 -1.954 32.287", "Si -9.619 -7.684 33.563", "Si -3.773 -3.798 34.903", "Si -3.862 -1.908 36.315", "Si -3.823 -1.909 30.950", "Si -9.620 -5.745 32.238", "Si -9.561 -3.831 33.591", "Si -7.807 -7.612 35.041", "Si -7.991 -5.769 36.622", "Si -1.600 -2.732 38.166", "Si -7.683 -1.887 30.923", "Si -5.757 -5.772 32.342", "Si -5.783 -3.856 33.695", "Si -11.439 -7.677 35.043", "Si -3.586 -5.655 36.329", "Si -5.710 -2.749 37.580", "Ti -5.923 -0.002 37.319", "Ti -9.838 -5.204 38.620", "Si -4.280 -6.632 38.507", "Ti -6.950 -1.699 39.650", "Ti -6.977 -6.441 39.065", "Ti -3.228 -0.216 41.401", "Ti -7.066 -3.207 42.007", "Ti -2.264 -3.077 40.800", "Ti -5.111 -4.234 39.651", "Ti -6.117 -0.516 42.637", "Ti -3.976 -6.638 40.978", "Ti -8.840 -5.607 41.675", "Ti -3.879 -1.599 38.871", "Si -0.881 -1.214 42.049", "Si -7.761 -4.123 39.729", "Si -4.737 -2.297 41.264", "Si -1.609 -0.748 39.568", "Si -6.208 -5.552 41.608", "Si -9.262 -7.418 39.976", "Ti -3.197 -1.780 43.369", "Ti -4.127 -4.504 42.767", "Si -9.357 -3.813 43.352", "Ti -1.945 -0.217 36.853", "Si -7.708 -2.027 36.468", "Ti -7.048 -4.778 44.050", "Ti -3.245 -3.266 45.381", "Ti -7.099 -6.269 46.092", "Ti -10.037 -6.040 44.738", "Ti -5.265 -7.104 43.707", "Ti -7.967 -1.995 44.687", "Ti -5.052 -0.915 45.738", "Si -8.615 -4.232 46.104", "Si -7.943 -7.121 43.739", "Si -4.775 -5.297 45.359", "Si -2.352 -0.915 45.738", "Si -5.540 -2.733 44.109", "Ti -6.177 -3.502 46.712", "Ti -3.204 -0.066 48.112", "Ti -3.201 -4.760 47.406", "Ti -3.249 -6.252 49.436", "Ti -3.257 -1.567 50.138", "Ti -6.177 -1.327 48.790", "Ti -1.412 -2.411 47.751", "Ti -6.168 -6.483 50.765", "Ti -7.968 -5.000 48.722", "Ti -5.061 -3.911 49.795", "Ti -4.130 -7.517 46.783", "Si -8.611 -7.218 50.159", "Si -4.097 -2.416 47.760", "Si -0.926 -0.597 49.405", "Si -9.385 -6.795 47.373", "Si -2.343 -3.908 49.772", "Si -5.530 -5.725 48.144", "Ti -3.197 -3.067 52.125", "Ti -7.042 -0.075 51.419", "Ti -7.083 -1.555 53.446", "Ti -3.233 -4.564 54.147", "Ti -6.163 -4.317 52.818", "Ti -9.083 -5.424 51.832", "Ti -4.117 -0.304 52.753", "Ti -5.032 -6.909 53.796", "Ti -7.941 -2.830 50.830", "Si -4.757 -2.530 54.186", "Si -4.082 -5.433 51.849", "Si -8.607 -3.589 53.407", "Si -5.518 -2.109 51.457", "Si -10.039 -6.909 53.796", "Si -1.673 -1.033 52.164"], "doped": ["Si -7.370 -7.690 7.695", "Si -7.718 -5.765 8.981", "Si -1.939 -1.912 10.341", "Si -5.752 -7.685 11.701", "Si -7.676 -3.833 13.062", "Si -7.679 -1.907 14.423", "Si -5.754 -5.754 15.785", "Si -5.753 -3.828 17.147", "Si -11.220 -7.690 7.695", "Si -3.869 -5.765 8.980", "Si -5.789 -1.912 10.340", "Si -9.602 -7.685 11.701", "Si -3.827 -3.833 13.062", "Si -3.829 -1.907 14.423", "Si -9.603 -5.754 15.785", "Si -9.603 -3.828 17.147", "Si -3.521 -3.840 7.695", "Si -3.868 -1.915 8.981", "Si -9.639 -5.761 10.340", "Si -9.601 -3.836 11.701", "Si -7.677 -7.682 13.062", "Si -7.679 -5.757 14.423", "Si -1.904 -1.904 15.785", "Si -5.753 -7.677 17.147", "Si -7.371 -3.841 7.694", "Si -7.718 -1.916 8.980", "Si -5.789 -5.761 10.341", "Si -5.752 -3.836 11.701", "Si -11.526 -7.682 13.062", "Si -3.829 -5.756 14.423", "Si -5.754 -1.904 15.785", "Si -9.603 -7.678 17.147", "H -5.897 -7.689 7.492", "H -7.937 -7.690 6.322", "H -9.746 -7.690 7.492", "H -4.087 -7.690 6.322", "H -4.086 -3.840 6.322", "H -2.047 -3.840 7.494", "H -7.940 -3.840 6.323", "H -5.898 -3.841 7.489", "Si -11.528 -7.674 18.509", "Si -3.827 -5.749 19.871", "Si -5.752 -1.895 21.232", "Si -9.601 -7.670 22.596", "Si -3.829 -3.817 23.955", "Si -3.826 -1.893 25.319", "Si -9.602 -5.736 26.674", "Si -9.598 -3.821 28.048", "Si -3.832 0.041 29.399", "Si -7.678 -7.674 18.509", "Si -7.678 -5.749 19.870", "Si -1.903 -1.896 21.232", "Si -5.752 -7.670 22.593", "Si -7.676 -3.816 23.955", "Si -7.678 -1.892 25.318", "Si -5.750 -5.737 26.681", "Si -5.745 -3.807 28.039", "Si -11.530 -7.656 29.396", "Si -7.678 -3.825 18.509", "Si -7.677 -1.899 19.870", "Si -5.753 -5.746 21.232", "Si -5.753 -3.819 22.592", "Si -11.527 -7.668 23.956", "Si -3.828 -5.741 25.315", "Si -5.752 -1.885 26.678", "Si -9.605 -7.655 28.037", "Si -3.826 -3.806 29.411", "Si -3.828 -3.825 18.509", "Si -3.828 -1.899 19.870", "Si -9.602 -5.747 21.234", "Si -9.602 -3.820 22.594", "Si -7.674 -7.667 23.958", "Si -7.674 -5.739 25.317", "Si -1.902 -1.895 26.683", "Si -5.756 -7.666 28.038", "Si -7.665 -3.820 29.403", "Si -7.659 -5.745 30.772", "Si -1.887 -1.854 32.115", "Si -5.703 -7.676 33.560", "Si -7.747 -3.746 34.805", "Si -5.808 -4.990 37.197", "Si -3.851 -5.736 30.766", "Si -5.763 -1.916 32.120", "Si -9.605 -7.656 33.417", "Si -3.788 -3.779 34.840", "Si -3.972 -1.910 36.276", "Si -3.827 -1.872 30.770", "Si -9.608 -5.718 32.086", "Si -9.624 -3.784 33.424", "Si -7.728 -7.782 34.799", "Sb -8.211 -5.776 36.464", "Si -1.629 -2.728 38.158", "Si -7.674 -1.885 30.746", "Si -5.751 -5.743 32.180", "Si -5.749 -3.820 33.537", "Si -11.419 -7.666 34.926", "Si -3.737 -5.666 36.254", "Si -5.864 -2.652 37.581", "Ti -6.323 -0.017 37.477", "Ti -10.002 -5.163 38.714", "Si -4.494 -6.483 38.447", "Ti -6.974 -1.743 39.807", "Ti -7.042 -6.450 39.059", "Ti -3.256 -0.232 41.380", "Ti -7.085 -3.231 42.024", "Ti -2.289 -3.072 40.801", "Ti -5.223 -4.185 39.625", "Ti -6.141 -0.522 42.636", "Ti -4.003 -6.685 40.870", "Ti -8.865 -5.629 41.708", "Ti -3.929 -1.592 38.832", "Si -0.897 -1.224 42.042", "Si -7.836 -4.138 39.742", "Si -4.752 -2.310 41.272", "Si -1.633 -0.746 39.506", "Si -6.219 -5.576 41.608", "Si -9.291 -7.420 39.994", "Ti -3.202 -1.788 43.363", "Ti -4.130 -4.520 42.743", "Si -9.369 -3.821 43.358", "Ti -2.032 -0.230 36.809", "Si -7.829 -1.974 36.352", "Ti -7.051 -4.790 44.051", "Ti -3.251 -3.268 45.384", "Ti -7.101 -6.274 46.090", "Ti -10.032 -6.044 44.749", "Ti -5.267 -7.112 43.693", "Ti -7.972 -2.003 44.685", "Ti -5.054 -0.926 45.741", "Si -8.617 -4.234 46.103", "Si -7.949 -7.138 43.737", "Si -4.774 -5.305 45.348", "Si -2.355 -0.918 45.730", "Si -5.539 -2.742 44.103", "Ti -6.176 -3.510 46.707", "Ti -3.205 -0.071 48.109", "Ti -3.203 -4.767 47.401", "Ti -3.249 -6.254 49.435", "Ti -3.257 -1.569 50.137", "Ti -6.178 -1.331 48.791", "Ti -1.412 -2.414 47.750", "Ti -6.168 -6.485 50.765", "Ti -7.970 -5.004 48.719", "Ti -5.062 -3.914 49.795", "Ti -4.132 -7.522 46.780", "Si -8.611 -7.221 50.158", "Si -4.099 -2.423 47.762", "Si -0.927 -0.598 49.403", "Si -9.387 -6.802 47.373", "Si -2.344 -3.910 49.771", "Si -5.531 -5.731 48.145", "Ti -3.197 -3.067 52.125", "Ti -7.043 -0.077 51.418", "Ti -7.083 -1.555 53.446", "Ti -3.233 -4.564 54.147", "Ti -6.163 -4.317 52.818", "Ti -9.082 -5.425 51.831", "Ti -4.117 -0.304 52.753", "Ti -5.032 -6.909 53.796", "Ti -7.942 -2.831 50.828", "Si -4.757 -2.530 54.186", "Si -4.082 -5.434 51.849", "Si -8.607 -3.589 53.407", "Si -5.518 -2.110 51.456", "Si -10.039 -6.909 53.796", "Si -1.673 -1.033 52.164"]}, "notes_on_the_results": {"warnings": ["On some of the other sites r²SCAN's Fermi level reaches a band edge, which limits their shifts.", "In r²SCAN the fit leaves Ti₅Si₃ under a mean pressure of 4.1 GPa, which can move a misfitting dopant's energy there by tenths of an eV from a relaxed film's."]}, "run_times": ["r²SCAN relaxation in our DFT code, 35 runs (166 to 167 atoms): 251 to 548 s each on 16 vCPUs (AMD EPYC).", "search of the dopant's sites with the learned potential PET-MAD (166 atoms): 565 s on 16 vCPUs (Intel Xeon).", "r²SCAN single point in our DFT code, 24 runs (2 to 166 atoms): 3 to 830 s each on 16 vCPUs (AMD EPYC).", "HSE06 single point in our DFT code, 5 runs (166 atoms): 496 to 949 s each on 60 vCPUs (AMD EPYC, Intel Xeon).", "HSE06 single point in our DFT code, 5 runs (166 atoms): 435 to 519 s each on 32 vCPUs (AMD EPYC).", "r²SCAN relaxation in our DFT code, 3 runs (498 atoms): 756 to 1,122 s each on 32 vCPUs (AMD EPYC).", "r²SCAN single point in our DFT code, 4 runs (498 atoms): 583 to 2,233 s each on 60 vCPUs (Intel Xeon).", "run in our DFT code that needed a larger machine (498 atoms): 1,565 s on 32 vCPUs (AMD EPYC).", "r²SCAN relaxation in our DFT code (498 atoms): 933 s on 60 vCPUs (Intel Xeon).", "run in our DFT code that needed a larger machine (498 atoms): 1,355 s on 60 vCPUs (Intel Xeon).", "r²SCAN band edges of a bulk crystal in our DFT code, 2 runs (2 atoms): 5 s each on 16 vCPUs (AMD EPYC).", "HSE06 band edges of a bulk crystal in our DFT code (2 atoms): 7 s on 16 vCPUs (AMD EPYC)."]}